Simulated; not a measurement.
{"what": "The passage of one Ni atom through monolayer 1T-SnS₂ with no defect.", "series": ["Metals through monolayer 1T-SnS₂ with no defect (the metal changes)", "Ni through openings in monolayer 1T-SnS₂ (the opening changes)", "Ni through sheets with no defect (the sheet changes)"], "method": "Plane-wave PAW DFT in our DFT code, with a smooth cutoff about 480 eV, Gaussian smearing of 0.01 eV, a dipole correction and a search for lower electronic states at each minimum and top. Structures, and every value that names no other method, are from r²SCAN+rVV10 on Γ alone, at its own lattice constant. The values of HSE06+rVV10, rev-vdW-DF2, RPBE are single points at those structures, and not their own minima or saddles. HSE06's rVV10 has our DFT code's own fitted damping. RPBE has no dispersion. Each value under energies includes the change that r²SCAN+rVV10 gave on a Γ-centred 3×3 k-mesh. The periodic cell is neutral, with one guest, and the sheet free-standing, with no substrate, metal film or field. Energies are static, with no zero-point or thermal terms, and with collinear spin and no spin–orbit coupling.", "search": "The learned potential PET-MAD-S 1.6 proposed the structures: it dropped the atom on up to ten spots of each face (or of one, where they're alike) and put it at 16 random places in the sheet, all within 2.4 Å of the cell's middle, and relaxed 5 ways through, of which 1 had its minima relaxed in DFT. The minima and tops given here were then relaxed in r²SCAN+rVV10, with every atom free and the cell fixed, the tops by a climbing elastic band. The atom was also dropped on any of the usual sites that those lacked in r²SCAN+rVV10 itself. The path is the lowest over all those hops, which may be joined through copies by symmetry. Hops that looked far lower than the highest weren't climbed. No path was tried on which the atom stays behind in place of one of the sheet's, so a lower route may exist.", "lab_check": "The barriers are unchecked, as we found no measured one for a metal's passage through a known opening. Against related measurements, mostly on supported sheets or bulk crystals, r²SCAN+rVV10 missed two of our marks. Taking a top under the free atom's energy plus 0.3 eV as passable, it gave 4 of 5 reported outcomes (3 of them inferred with DFT's help), but not the only one that was blocked, Au at bilayer silica. For K on graphene it gave a binding 46% (0.46 eV) stronger, and a height just over 7% lower, than those on graphite, against marks of 25% and 7%. It met our marks on 6 bond lengths in graphene's holes (1.2% off on average; 4 are EXAFS fits of N-doped carbon powders) and on adatoms' sites and magnetism (5 of 6 right, but not Co's site).", "known_errors": "The search can miss a lower path or minimum. A second one, with other random starts and twice the effort, moved 5 of 58 random cases' barriers by over 0.1 eV: one down by 0.4 eV (53%), and four up by 8 to 14%. Another learned potential led DFT to a barrier over 0.1 eV lower in 2 of 27 (by 4 to 5%), and to such a deeper minimum in 1 of 28 (by 7% of its binding). Cells about twice as large moved 10 barriers by 0.05 eV on average (1.5% of their mean, but 45% of the smallest), and their binding energies by up to 7%, though the cases that depend most on the k-mesh weren't among them. In 4 cases VASP, on the same structures, differed by up to 0.02 eV in the barrier (at most 8%) and up to 0.13 eV in the binding energy (29% of that one).", "definitions": "A minimum counts if the guest has pulled none of the sheet's atoms from its place, or else only where no other was found. A landing is the lowest such one that an atom dropped from that side relaxed into, which can lie within the sheet, or at which the proposed paths stopped at over 2.0 Å from the middle on that side, if the way from there has the same top. A barrier is the path's top over that landing, so it leaves out the energy to get away again afterwards. The binding energy is the free atom's and the empty sheet's, less that of the deepest minimum that counts, which needn't lie on the path. A height is over the sheet's middle plane, as that lies about the atom. The solid metal is fcc Ni. An atom is out of its place if it has lost over half of its bonds or, except at a landing, if the guest has taken its site. Such exchanges weren't searched for, and can lie much deeper.", "empty_sheet": {"cell": "Sn16S32", "unstrained_lattice_constant_A": 3.655, "faces_are_alike": true, "widest_straight_channel_radius_to_the_nuclei_A": 1.21, "cell_moment_muB": {"r²SCAN+rVV10": 0.0, "HSE06+rVV10": 0.0, "rev-vdW-DF2": 0.0, "RPBE": 0.0}, "highest_filled_and_lowest_empty_level_from_the_upper_vacuum_eV": {"r²SCAN+rVV10": [-7.16, -5.14], "HSE06+rVV10": [-7.49, -4.97]}}, "free_atom_moment_muB": {"r²SCAN+rVV10": 2.0, "HSE06+rVV10": 2.0, "rev-vdW-DF2": 2.0, "RPBE": 2.0}, "energies": {"barrier_from_above_eV": {"r²SCAN+rVV10": 2.2, "HSE06+rVV10": 2.01, "rev-vdW-DF2": 2.12, "RPBE": 2.17}, "binding_energy_eV": {"r²SCAN+rVV10": 4.37, "HSE06+rVV10": 3.33, "rev-vdW-DF2": 4.61, "RPBE": 3.8}, "top_over_the_free_atom_eV": {"r²SCAN+rVV10": -2.17, "HSE06+rVV10": -1.32, "rev-vdW-DF2": -2.49, "RPBE": -1.63}, "deepest_minimum_over_the_solid_metal_eV": {"r²SCAN+rVV10": 0.48}, "top_over_the_solid_metal_eV": {"r²SCAN+rVV10": 2.68}}, "rates": {"about": "log₁₀ of the passages a second of an atom at the upper landing, by Arrhenius's law with an assumed, and not calculated, attempt frequency of 10¹³ per second. It leaves out getting away on the far side, and the atom's leaving by easier ways.", "at_100_C": {"r²SCAN+rVV10": -16.7, "HSE06+rVV10": -14.1, "rev-vdW-DF2": -15.6, "RPBE": -16.3, "spread_in_decades": 2.6}, "at_400_C": {"r²SCAN+rVV10": -3.5, "HSE06+rVV10": -2.0, "rev-vdW-DF2": -2.9, "RPBE": -3.2, "spread_in_decades": 1.4}}, "top_of_the_path": {"nearest_neighbours_A": {"S": [2.03, 2.29], "Sn": [2.36, 2.38, 2.64]}, "guest_hirshfeld_moment_muB": 0.0, "guest_bader_charge_e": 0.08, "sheet_bonds_opened": ["S–Sn from 2.57 to 4.00 Å"], "largest_move_of_a_sheet_atom_A": 0.85, "cell_moment_muB": {"r²SCAN+rVV10": 0.0, "HSE06+rVV10": 0.0, "rev-vdW-DF2": 0.0, "RPBE": 0.0}, "highest_filled_and_lowest_empty_level_from_the_upper_vacuum_eV": {"r²SCAN+rVV10": [-6.18, -5.23], "HSE06+rVV10": [-6.7, -5.07]}, "energy_of_bending_the_sheet_alone_eV": 2.13}, "structures": {"about": "Cartesian positions in Å, from r²SCAN+rVV10, of the guest and of 24 of the sheet's atoms about its way.", "cell": [[14.62, 0.0, 0.0], [-7.31, 12.662, 0.0], [0.0, 0.0, 17.0]], "empty": ["Sn -0.91 1.58 0.00", "S 0.91 0.53 1.46", "S -0.91 -0.53 -1.46", "S -0.91 3.69 1.46", "S -2.74 2.64 -1.46", "Sn 2.74 -4.75 0.00", "Sn 0.91 -1.58 0.00", "S 2.74 -2.64 1.46", "S 0.91 -3.69 -1.46", "Sn 2.74 1.58 0.00", "S 4.57 0.53 1.46", "S 2.74 -0.53 -1.46", "Sn 0.91 4.75 0.00", "S 2.74 3.69 1.46", "S 0.91 2.64 -1.46", "Sn 4.57 -1.58 0.00", "S 4.57 2.64 -1.46", "Sn -4.57 1.58 0.00", "S -2.74 0.53 1.46", "S -4.57 -0.53 -1.46", "Sn -0.91 -4.75 0.00", "Sn -2.74 -1.58 0.00", "S -0.91 -2.64 1.46", "S -2.74 -3.69 -1.46"], "top_of_the_path": ["Ni 0.46 0.10 0.44", "Sn -1.06 1.90 0.49", "S 1.04 0.92 2.20", "S -0.79 -0.47 -1.40", "S -1.00 3.99 1.73", "S -2.68 2.62 -1.28", "Sn 2.79 -4.85 -0.15", "Sn 1.04 -2.00 -0.53", "S 2.70 -2.71 1.24", "S 0.93 -4.02 -1.81", "Sn 2.63 1.59 0.25", "S 4.56 0.43 1.45", "S 2.80 -0.54 -1.59", "Sn 0.94 4.83 0.10", "S 2.79 3.81 1.57", "S 0.83 2.74 -1.22", "Sn 4.58 -1.60 -0.14", "S 4.43 2.57 -1.38", "Sn -4.61 1.57 0.07", "S -2.86 0.49 1.59", "S -4.52 -0.49 -1.47", "Sn -0.97 -4.84 -0.12", "Sn -2.65 -1.57 -0.05", "S -0.78 -2.74 1.26", "S -2.74 -3.69 -1.56"]}, "run_times": ["relaxation with r²SCAN+rVV10 in our DFT code (3 atoms): 7 s on 8 vCPUs (AMD EPYC).", "starting structures, relaxed by the learned potential PET-MAD-S 1.6 (48 atoms): 23 s on 4 vCPUs (AMD EPYC).", "r²SCAN+rVV10 relaxations in our DFT code, with searches for lower electronic states, 7 runs (48 to 49 atoms): 19 to 458 s each on 16 vCPUs (AMD EPYC, Intel Xeon).", "a search for resting places and paths, by the learned potential PET-MAD-S 1.6 (49 atoms): 582 s on 8 vCPUs (AMD EPYC).", "r²SCAN+rVV10 climbing elastic band in our DFT code, with a search for lower electronic states at its top (49 atoms): 361 s on 16 vCPUs (AMD EPYC).", "single points in our DFT code, with searches for lower electronic states, by r²SCAN+rVV10, rev-vdW-DF2, RPBE, 4 runs (1 to 49 atoms): 107 to 390 s each on 16 vCPUs (AMD EPYC, Intel Xeon).", "HSE06+rVV10 single point in our DFT code, started from r²SCAN+rVV10's, with searches for lower electronic states, 4 runs (1 to 49 atoms): 22 to 37 s each on one H200.", "single points in our DFT code, with searches for lower electronic states, by r²SCAN+rVV10 (48 atoms): 28 s on 16 vCPUs (AMD EPYC).", "r²SCAN+rVV10 relaxation of the solid metal in our DFT code (1 atoms): 8 s on 8 vCPUs (AMD EPYC)."]}